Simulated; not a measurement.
{"formula": "CoIn8", "space_group": "P-62m", "property": "magnetic moments under pressure", "method": {"name": "r²SCAN, from cells of slightly less and more volume with the shape and atoms relaxed, at 0 K", "program": "dft", "known_error": "In our tests of r²SCAN on three strongly magnetic metals, the net moment's fall with pressure was within 12% of the measured one in two of them, but three times too small in YFe₂, and in 29 crystals whose d ln m/d ln V was 1 or more, another meta-GGA found no magnetic order in half, and typically differed by a factor of two in the rest."}, "notes": ["The remaining notes are on the crystal's structure and ground state.", "r²SCAN puts the magnetic metals Cr, Fe and Co too low in energy beside many of their compounds, so one that has been made can seem unstable, most of all where that element is among its competing phases."], "caution": "The crystal's structure or ground state is in some doubt; see the notes after the results.", "values": {"log_moment_slope_with_log_volume": null, "hydrostatic_bulk_modulus_GPa": 48.5}, "structure": {"cell": {"a": 7.754, "c": 4.054}, "sites": [["Co", "1a", 0, 0, 0], ["In", "2d", "1/3", "2/3", 0.5], ["In", "3f", 0.3523, 0, 0], ["In", "3g", 0.7638, 0, 0.5]], "relaxed_in": "r²SCAN", "starting_structure": "a calculated one from the Alexandria database"}, "ground_state": {"method": "r²SCAN", "program": "dft", "energy_above_hull_meV_per_atom": 58, "magnetic_order": "antiferromagnetic", "kind_of_order_is_decided_in_this_method": false}, "notes_on_the_results": {"notes": ["With 2% less and more volume (steps of 0.02 in ln V), and the shape and atoms relaxed, in the same magnetic order, the pressure changes by +1.02 and −0.92 GPa, which is a bulk modulus of 48.5 GPa. Each 1% of volume changes a by 0.32% and c by 0.37%.", "The remaining notes are on the crystal's structure and ground state.", "The magnetic order is undecided, since the lowest states are too close to rank with confidence. Only some starts reach its moments, and DFT often gives such a metal moments that the real one lacks, so this one's may not be real."]}, "run_times": {"this_property": ["r²SCAN relaxation in a fixed cell, 9 runs (18 atoms, 294 k-points, spin-polarised): from 36 s (3 steps) to 2.4 min (4 steps) on 16 vCPUs, summing to 13 min."]}}